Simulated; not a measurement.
{"formula": "(H3O)Br·2H2O", "space_group": "P1", "property": "spin–orbit splittings at the band edges", "method": {"name": "r²SCAN with spin–orbit coupling", "program": "dft", "known_error": "In our tests on 11 semiconductors with no atom heavier than tellurium, r²SCAN's split-off energies were typically 5% under the measured ones (in Carrier and Wei, arXiv:cond-mat/0403409), while its gaps are usually too narrow, and its spin splittings have had only one test against measurement (Sakano et al., arXiv:1205.3005)."}, "notes": ["The bands, and so the gap, were made self-consistent with spin–orbit coupling, with no atom moved.", "Coordinates of k are in the reciprocal axes of the conventional cell.", "The remaining notes are on the crystal's structure and ground state.", "In a crystal of molecules, the gap in r²SCAN+rVV10 was typically 35 to 45% narrower than by G₀W₀ in our tests."], "caution": "The crystal's structure or ground state is in some doubt; see the notes after the results.", "values": {"r²SCAN_gap_without_the_coupling_eV": 4.6, "r²SCAN_gap_with_the_coupling_eV": 4.54, "valence_top_at": "near k = (0, 0.08, 0)", "conduction_bottom_at": "Γ", "valence_spin_splitting_meV": 6, "valence_spin_splitting_coefficient_α_eV_Å": "under 0.05", "conduction_spin_splitting_meV": 0, "conduction_spin_splitting_coefficient_α_eV_Å": "under 0.05"}, "structure": {"cell": {"a": 6.56, "b": 6.328, "c": 5.912, "alpha": 73.97, "beta": 89.39, "gamma": 73.37}, "sites": [["O", "1a", 0, 0, 0], ["O", "1a", -0.0438, 0.9881, 0.56], ["O", "1a", 0.3734, 0.7309, 0.0796], ["O", "1a", 0.3386, -0.037, 0.4797], ["O", "1a", 0.5844, 0.9997, 0.0839], ["O", "1a", 0.7234, 0.696, 0.6014], ["H", "1a", 0.2175, 0.8355, 0.0603], ["H", "1a", 0.1961, 0.9362, 0.5283], ["H", "1a", 0.3929, 0.6045, 0.2282], ["H", "1a", 0.3471, 0.1126, 0.5056], ["H", "1a", 0.4749, 0.8329, 0.0862], ["H", "1a", 0.522, 0.1413, 0.9568], ["H", "1a", 0.4755, 0.8361, 0.5456], ["H", "1a", 0.7707, 0.5959, 0.4991], ["H", "1a", 0.738, 0.9588, 0.0666], ["H", "1a", 0.7611, 0.599, 0.7655], ["H", "1a", 0.8749, 0.8778, 0.5619], ["H", "1a", 0.8898, 0.1314, 0.4354], ["H", "1a", 0.9842, 0.1506, 0.0268], ["H", "1a", 0.973, 0.0243, 0.8291], ["Br", "1a", 0.3695, 0.3947, 0.5991], ["Br", "1a", 0.894, 0.4607, 0.1561]], "relaxed_in": "r²SCAN+rVV10", "starting_structure": "a calculated one from the Alexandria database"}, "ground_state": {"method": "r²SCAN+rVV10", "program": "dft", "energy_above_hull_meV_per_atom": 21, "magnetic_order": "none"}, "notes_on_the_results": {"notes": ["Without the coupling, neither edge is a threefold level that lies clear of the other bands, so no split-off energy is given.", "Spins at the valence edge: the band's two branches lie 6.1 meV apart. The edge lies 0.090 Å⁻¹ from Γ, where time reversal makes them meet, and 1.7 meV higher than the band there. Near Γ they have no splitting that is linear in k, or one with a coefficient under 0.05 eV Å. The fit gives about 0.046, which is too small to be resolved here.", "Spins at the conduction edge: the band's two branches lie within 1 meV of each other. Near Γ they have no splitting that is linear in k, or one with a coefficient under 0.05 eV Å. The fit gives about 0.019, which is too small to be resolved here.", "The remaining notes are on the crystal's structure and ground state.", "The crystal's relaxation moved far from the starting structure.", "The crystal lies 21 meV per atom above another structure of this formula, one from the Materials Project in space group Cc, made of separate Br, H₂O and H₅O₂ groups."]}, "run_times": {"this_property": ["r²SCAN single point (22 atoms, 48 k-points): 16 s on 4 vCPUs (Intel Xeon).", "r²SCAN single point (22 atoms, 180 k-points): 20 s on 16 vCPUs (Intel Xeon).", "r²SCAN single point with band energies (22 atoms, 48 k-points, bands at 154 k-points): 13 s on 16 vCPUs (Intel Xeon).", "r²SCAN single point with band energies (22 atoms, 48 k-points, bands at 7 k-points): 11 s on 4 vCPUs (Intel Xeon).", "r²SCAN+SOC single point with band energies (22 atoms, 48 k-points, with a search for the band edges over many further k-points): 41 s on 16 vCPUs (Intel Xeon).", "Together these used 22 vCPU-minutes."]}}